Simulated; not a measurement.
{"formula": "K2CdO2", "space_group": "Pbcn", "property": "point defect", "of": {"defect": "F on O's site"}, "method": {"name": "r²SCAN supercell at one k-point, searched from several starting structures in PBEsol, relaxed in VASP, given its energies by single points in our DFT code, corrected for its size, and set against HSE06's band edges", "program": "VASP 6.6.1 for the supercells' structures, with our DFT code for their energies, our DFT code for the band edges and the permittivity, and pydefect 0.10.1 for the correction", "known_error": "Twenty donors' levels were 0.15 eV from measured ones on average, but the seven deeper than 0.1 eV were 0.4 off and the worst 1.4; formation energies were 0.5 eV off for Schottky and Frenkel pairs, nearly all in halides, and a like calculation of neutral oxygen vacancies was 0.8 eV off. All those tests but the oxygen vacancies' had VASP's energies for the supercells, and not our DFT code's. The cells weren't relaxed again in our DFT code, which would usually change the energies only slightly."}, "notes": ["Charges from +1 to −1 were calculated, in a supercell of 80 atoms whose images lie 12.3 Å apart. There, at one mean-value k-point, away from Γ, VASP relaxed eleven defect structures with PBEsol, and then, with r²SCAN, the best at each charge that the defect held. A relaxation stops, often at its first step in the second functional, once it is predicted to gain under 4 meV more in the first or 8 meV in the second, and that gain is counted. One that runs out of steps may have up to 50 meV left. The size correction (after Kumagai and Oba) uses a static permittivity of 8.4 to 11.5 by axis.", "The remaining notes are on the crystal's structure and ground state.", "The gap of an oxide of Zn, Cd, In or tetravalent Sn in r²SCAN is often half the real one."], "caution": "Some of these results are doubtful; see the notes after them.", "values": {"host_band_gap_eV": 2.73, "stable_charges": [1, 0], "further_charges_may_be_stable": true, "transition_levels": [{"charges": "+1/0", "above_valence_band_eV": null, "below_conduction_band_eV": null}], "formation_energy_with_fermi_level_at_valence_band_top_eV": {"+1": -1.02, "0": null, "-1": 4.27}, "formation_energy_with_fermi_level_in_mid_gap_eV": 0.34, "growth_for_these_energies": {"favours_the_defect": "most", "chemical_potentials_from_elements_at_0_K_eV": {"F": -5.11, "O": -2.48}, "in_equilibrium_with": ["solid KCd₁₃ from the Materials Project", "solid CdO from the Materials Project", "solid KF from the Materials Project"]}, "unpaired_electrons": {"+1": 0, "0": 1}}, "structure": {"cell": {"a": 9.974, "b": 6.173, "c": 6.196}, "sites": [["K", "8d", 0.1554, 0.102, 0.1087], ["Cd", "4c", 0, 0.5388, 0.25], ["O", "8d", 0.0992, 0.3003, 0.4794]], "relaxed_in": "r²SCAN", "starting_structure": "a measured one from the Crystallography Open Database"}, "ground_state": {"method": "r²SCAN", "program": "our DFT code", "energy_above_hull_meV_per_atom": 0, "magnetic_order": "none"}, "notes_on_the_results": {"notes": ["Aligned by the mean electrostatic potential, HSE06's valence-band top lies 0.67 eV below r²SCAN's, and its conduction-band bottom 0.25 eV above r²SCAN's, whose gap is 1.81 eV with the supercell's settings. Unless it is said below, a deep level stays put while those edges move, so its depth changes by that edge's shift.", "The formation energies and levels are from single points in our DFT code with r²SCAN, at the same k-point, on the structures that VASP relaxed: the perfect cell's and the defect's at charges of +1 and −1, and also as the trapped electron distorts it. The elements' energies are our DFT code's too, as the chemical potentials are. The structures, the spins, the orbitals that decide which states count and the relaxation that follows a capture are VASP's. So are r²SCAN's own gap and band edges above.", "It isn't known whether the defect can turn negative.", "At a charge of +1, it has 2 Cd at 2.39 to 2.56 Å and 4 K at 2.65 to 2.92 Å, where O had 2 Cd at 2.19 to 2.27 Å and 4 K at 2.65 to 2.87 Å. At a charge of 0 the defect has the localised electron. 27% of its orbital is on one Cd, with 35% in all on three O nearby. The Cd's 3 bonds to O, of 2.11 to 2.22 Å, lengthen by between 0.07 and 0.14 Å, and its bond to F, of 2.39 Å, lengthens by 0.57 Å. The Cd moves 0.23 Å relative to those neighbours.", "At a charge of −1 it or the atoms near it can rearrange, but the best such structure that was found misses being stable by 0.40 eV where it comes nearest: it has 4 K at 2.43 to 2.76 Å, 1 Cd at 2.47 Å and 1 O at 2.91 Å, where O had 2 Cd at 2.19 to 2.27 Å and 4 K at 2.65 to 2.87 Å (of which 1 K is now 4.45 Å away and 2 Cd are now 3.29 to 3.80 Å away), and lies 1.9 Å off the site.", "The following capture's numbers are only for information, and aren't settled, since the energy of one of its two charges isn't. At a charge of 0 the defect can capture a hole from the valence-band top, which frees 2.17 eV. The atoms then move, by 6.0 amu^½ Å in mass-weighted distance, and give 1.19 eV to phonons, so the emission peaks at 0.99 eV. Of that relaxation, 0.30 eV is the correction for the cell's size, mostly for the ions' polarisation beyond it. The motion and its forces are only those within the cell. By the forces that set off that motion, the phonons' mean energy is 31 meV, and so the Huang–Rhys factor is 38. That makes the band 0.45 eV wide at half its height in the cold, and 0.62 eV at 300 K. The two states' parabolas cross 0.21 eV up, which is the classical barrier to capture without light. Any error in HSE06's gap passes into these energies.", "At a charge of −1 the extra electrons spread widely from each of the search's usual starting structures that settled in PBEsol, whose conduction band lies too low. So four distorted starting structures were relaxed again at a k-point where that band lies 0.61 eV higher. The lowest structure that kept those electrons localised was relaxed in r²SCAN at the usual k-point, and kept them there too.", "At a charge of 0 the electron is loosely trapped. In our tests such ones came out up to 1.1 eV deeper than in HSE06, so that charge's energy and levels aren't settled.", "These numbers aren't settled, and are only for information. With the Fermi level at the valence-band top, the formation energy came out at 1.15 eV at a charge of 0. A localised carrier's energy is from an orbital of the distorted cell without it, and moves with its band edge from r²SCAN to HSE06. Counted from the valence-band top, the runs put the level (+1/0) at 2.17 eV.", "F₂ and O₂ are taken as no richer than at 1000 K and 1 bar, and all else is at 0 K. With the Fermi level less than 1.02 eV above the valence-band top its energy is below zero, so it would form until it had pushed the Fermi level back.", "Only the nearest neighbours are listed, so longer bonds may be left out. HSE06 often makes so wide a gap too narrow, by a few tenths of an eV or, in the widest, by over 2 eV, so levels may lie further from one edge or both than is given, and one just inside the true gap may be missed. The edges' error also passes into the formation energies of charged states, and of those with a shallow or localised carrier.", "The remaining notes are on the crystal's structure and ground state.", "Learned potentials relaxed some other structures of this formula and put them higher, and DFT didn't calculate them, so one may still be lower."]}, "run_times": {"this_property": ["Our DFT code, r²SCAN single point (20 atoms, 24 k-points): 21 s on 4 vCPUs (Intel Xeon).", "Our DFT code, HSE06 single point (20 atoms, 24 k-points): 69 s on 16 vCPUs (AMD EPYC).", "Our DFT code, r²SCAN single point with band energies (20 atoms, 75 k-points, bands at 4 k-points): 37 s on 4 vCPUs (Intel Xeon).", "Our DFT code, r²SCAN DFPT Γ-point phonons, permittivity and Born charges with their ground state (20 atoms, 36 k-points, further k-points of its own for the field's response): 97 s on 16 vCPUs (AMD EPYC).", "pydefect, finite-size charge corrections, 18 runs: 2 to 6 s each on 4 vCPUs (AMD EPYC), summing to 51 s.", "Our DFT code, r²SCAN single point, 4 runs (80 atoms, 1 k-point): from 33 s (charged cell) to 44 s on 4 vCPUs (Intel Xeon), summing to 2.6 min.", "Our DFT code, r²SCAN single point with band energies (20 atoms, 75 k-points, bands at 14 k-points): 25 s on 4 vCPUs (Intel Xeon).", "Its runs, timed or not, include those on the perfect crystal, and any on an element, but not those behind its hull of competing phases."]}}